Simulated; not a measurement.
{"subject": "A step of wet etching: the Si–O bond of SiF–O at a corner of the prism Si₆O₉, on the edge between its two triangles, whose other corners bear H, attacked in water by H₃O⁺ (hydrolysis), with 3 further water molecules", "context": "The cluster is a free molecule that stands for one site of SiO₂, with no lattice to hold it. The etchant is met in acid baths. Clusters and etchants are crossed systematically, so this needn't be a workable etch, and one step's rate isn't a film's etch rate.", "cluster_smiles": "F[Si:1]12O[SiH]3O[SiH]4O[SiH](O[SiH](O3)O1)O[SiH](O4)[O:2]2", "etchant_smiles": "[OH3+:3]", "numbered_atoms": "1 is the centre, 2 leaves it, and 3 or an atom like it attacks. Protons on N, O, S and halogens are free to move, so the names are of the starting forms.", "total_charge": 1, "method": {"search": "A learned potential (OrbMol-v2), with a correction for the solvent that we fitted to DFT, searched at random for the complexes, intermediates and saddles, with protons passing directly or by way of the other molecules. It kept only paths on which the named etchant breaks the named bond, though a water may bind the centre too, and which leave the cluster's other bonds whole. So an attack by another of the molecules, on another bond or on a capping group may be faster. Most of that search ran on a quicker network that we taught to copy the potential, which then refined the lowest. All structures are closed shells, so no path by way of radicals, or of the solid's own electrons and holes, was searched.", "structures_and_vibrations": "B3LYP-D4 in PySCF, in a C-PCM continuum of water with SMD's radii (but at least 2 Å for metals), then converged the lowest candidates, followed each saddle downhill to both its ends by relaxations in short steps, and gave the vibrations, by differences of its forces. Its basis is def2-SVP on H to F, and def2-TZVP on heavier atoms without the main groups' f functions, with diffuse functions on N, chalcogens and halogens. Every structure, vibration and energy here is from DFT or beyond. ", "energies": "Final energies are single points by PySCF, in the def2-TZVPD basis with density fitting, in SMD's continuum of water at 25 °C, with SMD18's radii for Br and I and at least 2 Å for each metal. Elements past Kr have def2's scalar-relativistic core potentials, and there is no other relativity, no spin–orbit coupling and no counterpoise correction. The second continuum is C-PCM, with 1.2 times the van der Waals radii (1.32 Å for H, and at least 2.4 Å for metals) and no surface tensions. The values in a vacuum are on the same structures. There most ions with two or more negative charges don't bind their last electrons, which only the basis holds in. CCSD(T) is a composite estimate of its basis limit in a vacuum, with ωB97M-V's solvation energy added: Hartree–Fock in quadruple zeta, MP2's correlation extrapolated from triple and quadruple zeta (both by PySCF), and Psi4's DLPNO-CCSD(T) less its local MP2 in triple zeta, with its normal cut-offs, but for a tight one on pairs and looser ones on triples. The bases are jun-cc-pV(n+d)Z for H, B to F and Al to Cl, cc-pwCVnZ for the d block, and aug-cc-pwCVnZ less its highest diffuse shell for the heavier p block, with core potentials from Cu on. The d block's outer cores and the heavier p block's d shells are correlated, and other cores are frozen. On 14 small reactions of ours, the local approximation was 0.014 eV (0.6% of their mean size) from canonical CCSD(T) on average, and at most 0.04 eV (3%), and bound every complex a little too weakly.", "charges_and_bond_orders": "Charges, Wiberg's bond orders (both in intrinsic atomic orbitals) and frontier levels are ωB97M-V's in SMD. Atoms are numbered by their lines in that point's own structure, and angles are in degrees.", "free_energies": "A free energy adds to each method's energy the zero-point and thermal terms of a rigid rotor and harmonic oscillator, with Grimme's free-rotor entropy for soft modes, at 1 mol/L. Each state is the lowest arrangement that was found for it, with no symmetry number or entropy of conformers, so values are for one bond. Changes of conformer and of hydrogen bonds, the moves of protons away from an intermediate's centre or within the reactants' and products' complexes, and a metal's uptake of water are all taken to be fast.", "barriers_and_rates": "The barrier is the largest rise in free energy along the path, from the separate reactants, their complex, or any intermediate that is reached before that rise's top. B3LYP-D4, with estimated thermal terms, judges which minima off the path are so reached. But where such a minimum seemed deep enough to raise the barrier, and its way in lay within about 30 kJ/mol of that top, ωB97M-V at 25 °C settles it for all methods. Every method's barrier is along the path that is lowest by ωB97M-V, which needn't be its own lowest. Rates are Eyring's, with no tunnelling or recrossing. The continuum is that of pure water at 25 °C at every temperature, which is a rough stand-in for a hot or concentrated bath, and its own entropy is counted in the energy. Bringing molecules together costs a gas's entropy here, so a barrier from the separate reactants probably grows too fast with temperature, by roughly 15 kJ/mol in 100 K, and these rates give no reliable activation energy."}, "known_errors": "These calculations missed their check against measurements, in every method. On 31 measured rates of molecules in water, ωB97M-V's barriers are 13 kJ/mol (17%) off on average, which is over a hundredfold in rate. It orders 49 of 53 clearly different pairs of molecules' rates rightly, but its differences are about as far off as the measured ones are large. Against 19 etch rates of Si, Ge and their compounds, each taken as one site's barrier, it's 27 kJ/mol (30%) off, and orders only 16 of 21 clear pairs rightly, so it doesn't predict selectivities. Its 22 activation energies are 30 kJ/mol (51%) too low on average. No molecule tested an oxidation, fluoride's attack on Si, or any bond of Si or Ge but Si–O, and nothing tested HfO₂, ZrO₂, a low-k film or any III–V compound but AlN. For Si–O bonds, ωB97M-V's barriers are 13 kJ/mol (19%) too high on average for four methylsiloxanes with H₃O⁺ and OH⁻, but 30 (30%) too low against six etch rates of silica. H₃O⁺ has to stay beside the bond, and one of its own few waters attacks, so its barrier is probably higher than in a bath. Water's own path also runs in such a bath, so a barrier above water's doesn't mean that this etchant slows the step. Converging and vibrating the structures again in a triple-zeta basis on every atom moved 21 smaller cases' barriers by 1.2 kJ/mol (1.4%) on average, and by at most 4. The forces leave out the grid's response. Adding it, on a finer grid, moved 34 structures' free energies by 0.3 kJ/mol on average (0.4% of a typical barrier), and by at most 3.", "separate_reactants": {"about": "The zero of every level is the cluster alone at 1 mol/L, and the etchant together with its waters at 1 mol/L, each in the continuum.", "cluster": {"centre": "Si2", "centre's_charge": 2.02, "centre's_neighbours": [{"atoms": "Si2–O3", "group": "O(Si), which leaves", "length_ang": 1.616, "bond_order": 0.73, "charge": -1.01, "hydrogen_bonds_accepted": 0}, {"atoms": "Si2–F1", "group": "F", "length_ang": 1.585, "bond_order": 0.67, "charge": -0.56, "hydrogen_bonds_accepted": 0, "angle_from_the_leaving_atom": 108}, {"atoms": "Si2–O15", "group": "O(Si)", "length_ang": 1.625, "bond_order": 0.73, "charge": -1.01, "hydrogen_bonds_accepted": 0, "angle_from_the_leaving_atom": 111}, {"atoms": "Si2–O16", "group": "O(Si)", "length_ang": 1.625, "bond_order": 0.73, "charge": -1.01, "hydrogen_bonds_accepted": 0, "angle_from_the_leaving_atom": 111}], "highest_filled_eV": -12.079, "lowest_empty_eV": 0.802}, "etchant_with_its_waters": {"molecules": "H₃O⁺ + 3 H₂O", "highest_filled_eV": -12.24, "imaginary_modes_counted_as_real_per_cm": ["30i"]}}, "mechanism": "associative: the centre takes a new group, and the bond breaks afterwards", "lowest_path_found": [{"point": "the reactants' complex", "molecules": "Si₆H₅O₉F + H₃O⁺ + 3 H₂O", "energy_without_thermal_terms_by_ωB97M-V_kJ_per_mol": -24.0, "centre": "Si2", "centre's_charge": 2.01, "centre's_neighbours": [{"atoms": "Si2–O16", "group": "O(Si), which leaves", "length_ang": 1.62, "bond_order": 0.73, "charge": -1.0, "hydrogen_bonds_accepted": 1}, {"atoms": "Si2–F1", "group": "F", "length_ang": 1.582, "bond_order": 0.68, "charge": -0.55, "hydrogen_bonds_accepted": 0, "angle_from_the_leaving_atom": 108}, {"atoms": "Si2–O3", "group": "O(Si)", "length_ang": 1.619, "bond_order": 0.74, "charge": -1.01, "hydrogen_bonds_accepted": 0, "angle_from_the_leaving_atom": 111}, {"atoms": "Si2–O12", "group": "O(Si)", "length_ang": 1.631, "bond_order": 0.72, "charge": -1.0, "hydrogen_bonds_accepted": 1, "angle_from_the_leaving_atom": 111}], "imaginary_modes_counted_as_real_per_cm": ["7i"]}, {"point": "saddle 1", "what": "Between the two ends of its descents, Si2–O19 forms.", "unstable_mode_per_cm": "103i", "that_mode_mostly_changes": ["Si2–O19"], "free_energy_at_25_C_kJ_per_mol": {"ωB97M-V": 72.4, "PBE0-D3(BJ)": 73.8, "r²SCAN-D4": 72.5, "LC-ωPBE-D3(BJ)": 75.6, "ωB97M-V in C-PCM": 86.2}, "energy_without_thermal_terms_by_ωB97M-V_kJ_per_mol": -3.2, "centre": "Si2", "centre's_charge": 1.97, "centre's_neighbours": [{"atoms": "Si2–O16", "group": "O(Si), which leaves", "length_ang": 1.631, "bond_order": 0.7, "charge": -1.0, "hydrogen_bonds_accepted": 0}, {"atoms": "Si2–F1", "group": "F", "length_ang": 1.594, "bond_order": 0.65, "charge": -0.56, "hydrogen_bonds_accepted": 0, "angle_from_the_leaving_atom": 114}, {"atoms": "Si2–O3", "group": "O(Si)", "length_ang": 1.635, "bond_order": 0.71, "charge": -1.01, "hydrogen_bonds_accepted": 0, "angle_from_the_leaving_atom": 117}, {"atoms": "Si2–O12", "group": "O(Si)", "length_ang": 1.668, "bond_order": 0.66, "charge": -1.02, "hydrogen_bonds_accepted": 0, "angle_from_the_leaving_atom": 102}, {"atoms": "Si2–O19", "group": "OH₂", "length_ang": 2.36, "bond_order": 0.19, "charge": -0.74, "hydrogen_bonds_accepted": 0, "angle_from_the_leaving_atom": 82}]}, {"point": "intermediate 1", "what": "an adduct", "molecules": "Si₆H₇O₁₀F + H₃O⁺ + 2 H₂O", "free_energy_at_25_C_kJ_per_mol": {"ωB97M-V": 68.4, "PBE0-D3(BJ)": 69.2, "r²SCAN-D4": 66.5, "LC-ωPBE-D3(BJ)": 69.4, "ωB97M-V in C-PCM": 87.0}, "energy_without_thermal_terms_by_ωB97M-V_kJ_per_mol": -9.8, "centre": "Si2", "centre's_charge": 1.94, "centre's_neighbours": [{"atoms": "Si2–O16", "group": "O(Si), which leaves", "length_ang": 1.654, "bond_order": 0.67, "charge": -1.01, "hydrogen_bonds_accepted": 0}, {"atoms": "Si2–F1", "group": "F", "length_ang": 1.62, "bond_order": 0.62, "charge": -0.58, "hydrogen_bonds_accepted": 0, "angle_from_the_leaving_atom": 116}, {"atoms": "Si2–O3", "group": "O(Si)", "length_ang": 1.656, "bond_order": 0.68, "charge": -1.01, "hydrogen_bonds_accepted": 0, "angle_from_the_leaving_atom": 117}, {"atoms": "Si2–O12", "group": "O(Si)", "length_ang": 1.705, "bond_order": 0.61, "charge": -1.02, "hydrogen_bonds_accepted": 0, "angle_from_the_leaving_atom": 97}, {"atoms": "Si2–O20", "group": "OH₂", "length_ang": 1.966, "bond_order": 0.36, "charge": -0.69, "hydrogen_bonds_accepted": 0, "angle_from_the_leaving_atom": 88}]}, {"point": "saddle 2", "what": "Between the two ends of its descents, Si2–O20 forms.", "unstable_mode_per_cm": "59i", "that_mode_mostly_changes": ["Si2–O20"], "free_energy_at_25_C_kJ_per_mol": {"ωB97M-V": 92.3, "PBE0-D3(BJ)": 97.4, "r²SCAN-D4": 91.3, "LC-ωPBE-D3(BJ)": 93.3, "ωB97M-V in C-PCM": 102.5}, "energy_without_thermal_terms_by_ωB97M-V_kJ_per_mol": 27.7, "centre": "Si2", "centre's_charge": 1.93, "centre's_neighbours": [{"atoms": "Si2–O16", "group": "O(Si), which leaves", "length_ang": 1.651, "bond_order": 0.67, "charge": -1.01, "hydrogen_bonds_accepted": 0}, {"atoms": "Si2–F1", "group": "F", "length_ang": 1.623, "bond_order": 0.61, "charge": -0.58, "hydrogen_bonds_accepted": 0, "angle_from_the_leaving_atom": 107}, {"atoms": "Si2–O3", "group": "O(Si)", "length_ang": 1.724, "bond_order": 0.58, "charge": -0.98, "hydrogen_bonds_accepted": 1, "angle_from_the_leaving_atom": 100}, {"atoms": "Si2–O12", "group": "O(Si)", "length_ang": 1.65, "bond_order": 0.68, "charge": -1.01, "hydrogen_bonds_accepted": 0, "angle_from_the_leaving_atom": 109}, {"atoms": "Si2–O19", "group": "OH₂", "length_ang": 1.968, "bond_order": 0.36, "charge": -0.66, "hydrogen_bonds_accepted": 0, "angle_from_the_leaving_atom": 92}, {"atoms": "Si2–O20", "group": "OH₂", "length_ang": 2.927, "bond_order": 0.06, "charge": -0.78, "hydrogen_bonds_accepted": 0, "angle_from_the_leaving_atom": 179}]}, {"point": "intermediate 2", "what": "an adduct", "molecules": "Si₆H₉O₁₁F + H₃O⁺ + H₂O", "free_energy_at_25_C_kJ_per_mol": {"ωB97M-V": 86.6, "PBE0-D3(BJ)": 93.0, "r²SCAN-D4": 85.0, "LC-ωPBE-D3(BJ)": 86.4, "ωB97M-V in C-PCM": 99.1}, "energy_without_thermal_terms_by_ωB97M-V_kJ_per_mol": 6.8, "centre": "Si2", "centre's_charge": 1.88, "centre's_neighbours": [{"atoms": "Si2–O16", "group": "O(Si), which leaves", "length_ang": 1.697, "bond_order": 0.61, "charge": -1.0, "hydrogen_bonds_accepted": 0}, {"atoms": "Si2–F1", "group": "F", "length_ang": 1.669, "bond_order": 0.54, "charge": -0.62, "hydrogen_bonds_accepted": 0, "angle_from_the_leaving_atom": 94}, {"atoms": "Si2–O3", "group": "O(Si)", "length_ang": 1.695, "bond_order": 0.6, "charge": -1.02, "hydrogen_bonds_accepted": 0, "angle_from_the_leaving_atom": 98}, {"atoms": "Si2–O12", "group": "O(Si)", "length_ang": 1.74, "bond_order": 0.56, "charge": -0.98, "hydrogen_bonds_accepted": 1, "angle_from_the_leaving_atom": 97}, {"atoms": "Si2–O19", "group": "OH₂", "length_ang": 1.997, "bond_order": 0.34, "charge": -0.66, "hydrogen_bonds_accepted": 0, "angle_from_the_leaving_atom": 174}, {"atoms": "Si2–O20", "group": "OH₂", "length_ang": 1.943, "bond_order": 0.37, "charge": -0.66, "hydrogen_bonds_accepted": 0, "angle_from_the_leaving_atom": 91}]}, {"point": "saddle 3", "what": "Between the two ends of its descents, H28 moves from O18 to O16.", "unstable_mode_per_cm": "375i", "that_mode_mostly_changes": ["O16–H28", "O18–H28"], "free_energy_at_25_C_kJ_per_mol": {"ωB97M-V": 90.3, "PBE0-D3(BJ)": 99.2, "r²SCAN-D4": 88.5, "LC-ωPBE-D3(BJ)": 89.4, "ωB97M-V in C-PCM": 105.8}, "energy_without_thermal_terms_by_ωB97M-V_kJ_per_mol": 26.4, "note": "By ωB97M-V, with the thermal terms, it lies under a neighbouring minimum, and so is no barrier from that side.", "centre": "Si2", "centre's_charge": 1.88, "centre's_neighbours": [{"atoms": "Si2–O16", "group": "O(Si), which leaves", "length_ang": 1.815, "bond_order": 0.48, "charge": -0.91, "hydrogen_bonds_accepted": 1}, {"atoms": "Si2–F1", "group": "F", "length_ang": 1.668, "bond_order": 0.54, "charge": -0.62, "hydrogen_bonds_accepted": 0, "angle_from_the_leaving_atom": 89}, {"atoms": "Si2–O3", "group": "O(Si)", "length_ang": 1.694, "bond_order": 0.62, "charge": -1.02, "hydrogen_bonds_accepted": 0, "angle_from_the_leaving_atom": 95}, {"atoms": "Si2–O12", "group": "O(Si)", "length_ang": 1.696, "bond_order": 0.6, "charge": -1.03, "hydrogen_bonds_accepted": 0, "angle_from_the_leaving_atom": 94}, {"atoms": "Si2–O19", "group": "OH₂", "length_ang": 1.874, "bond_order": 0.42, "charge": -0.68, "hydrogen_bonds_accepted": 0, "angle_from_the_leaving_atom": 172}, {"atoms": "Si2–O20", "group": "OH₂", "length_ang": 1.961, "bond_order": 0.36, "charge": -0.66, "hydrogen_bonds_accepted": 0, "angle_from_the_leaving_atom": 87}], "other_changing_bonds": [{"atoms": "O16–H28", "length_ang": 1.253, "bond_order": 0.36}, {"atoms": "O18–H28", "length_ang": 1.17, "bond_order": 0.45}], "other_imaginary_modes_counted_as_real_per_cm": ["37i"]}, {"point": "intermediate 3", "what": "an adduct", "molecules": "Si₆H₁₀O₁₁F⁺ + 2 H₂O", "free_energy_at_25_C_kJ_per_mol": {"ωB97M-V": 95.7, "PBE0-D3(BJ)": 104.4, "r²SCAN-D4": 96.1, "LC-ωPBE-D3(BJ)": 96.8, "ωB97M-V in C-PCM": 102.8}, "energy_without_thermal_terms_by_ωB97M-V_kJ_per_mol": 19.1, "centre": "Si2", "centre's_charge": 1.89, "centre's_neighbours": [{"atoms": "Si2–O16", "group": "OH(Si), which leaves", "length_ang": 1.881, "bond_order": 0.41, "charge": -0.82, "hydrogen_bonds_accepted": 0}, {"atoms": "Si2–F1", "group": "F", "length_ang": 1.66, "bond_order": 0.55, "charge": -0.62, "hydrogen_bonds_accepted": 0, "angle_from_the_leaving_atom": 88}, {"atoms": "Si2–O3", "group": "O(Si)", "length_ang": 1.695, "bond_order": 0.62, "charge": -1.02, "hydrogen_bonds_accepted": 0, "angle_from_the_leaving_atom": 95}, {"atoms": "Si2–O12", "group": "O(Si)", "length_ang": 1.692, "bond_order": 0.61, "charge": -1.03, "hydrogen_bonds_accepted": 0, "angle_from_the_leaving_atom": 92}, {"atoms": "Si2–O19", "group": "OH₂", "length_ang": 1.841, "bond_order": 0.45, "charge": -0.69, "hydrogen_bonds_accepted": 0, "angle_from_the_leaving_atom": 90}, {"atoms": "Si2–O20", "group": "OH₂", "length_ang": 1.929, "bond_order": 0.38, "charge": -0.66, "hydrogen_bonds_accepted": 0, "angle_from_the_leaving_atom": 175}]}, {"point": "saddle 4", "what": "Between the two ends of its descents, Si2–O16 breaks.", "unstable_mode_per_cm": "52i", "that_mode_mostly_changes": ["Si2–O16"], "free_energy_at_25_C_kJ_per_mol": {"ωB97M-V": 101.9, "PBE0-D3(BJ)": 110.6, "r²SCAN-D4": 102.0, "LC-ωPBE-D3(BJ)": 105.1, "ωB97M-V in C-PCM": 110.8}, "energy_without_thermal_terms_by_ωB97M-V_kJ_per_mol": 31.9, "centre": "Si2", "centre's_charge": 1.91, "centre's_neighbours": [{"atoms": "Si2–O16", "group": "OH(Si), which leaves", "length_ang": 2.385, "bond_order": 0.17, "charge": -0.86, "hydrogen_bonds_accepted": 0}, {"atoms": "Si2–F1", "group": "F", "length_ang": 1.637, "bond_order": 0.58, "charge": -0.6, "hydrogen_bonds_accepted": 0, "angle_from_the_leaving_atom": 171}, {"atoms": "Si2–O3", "group": "O(Si)", "length_ang": 1.681, "bond_order": 0.65, "charge": -1.02, "hydrogen_bonds_accepted": 0, "angle_from_the_leaving_atom": 86}, {"atoms": "Si2–O12", "group": "O(Si)", "length_ang": 1.677, "bond_order": 0.65, "charge": -1.02, "hydrogen_bonds_accepted": 0, "angle_from_the_leaving_atom": 85}, {"atoms": "Si2–O19", "group": "OH₂", "length_ang": 1.791, "bond_order": 0.49, "charge": -0.69, "hydrogen_bonds_accepted": 0, "angle_from_the_leaving_atom": 78}, {"atoms": "Si2–O20", "group": "OH₂", "length_ang": 1.838, "bond_order": 0.46, "charge": -0.67, "hydrogen_bonds_accepted": 0, "angle_from_the_leaving_atom": 79}], "other_imaginary_modes_counted_as_real_per_cm": ["134i"]}, {"point": "the products' complex", "molecules": "Si₆H₇O₁₀F + H₃O⁺ + 2 H₂O", "energy_without_thermal_terms_by_ωB97M-V_kJ_per_mol": -28.2, "centre": "Si2", "centre's_charge": 2.02, "centre's_neighbours": [{"atoms": "Si2–O16", "group": "OH(Si), which leaves", "length_ang": 3.774, "bond_order": 0, "charge": -0.88, "hydrogen_bonds_accepted": 1}, {"atoms": "Si2–F1", "group": "F", "length_ang": 1.593, "bond_order": 0.65, "charge": -0.57, "hydrogen_bonds_accepted": 0}, {"atoms": "Si2–O3", "group": "O(Si)", "length_ang": 1.627, "bond_order": 0.73, "charge": -1.01, "hydrogen_bonds_accepted": 0}, {"atoms": "Si2–O12", "group": "O(Si)", "length_ang": 1.629, "bond_order": 0.72, "charge": -1.02, "hydrogen_bonds_accepted": 0}, {"atoms": "Si2–O20", "group": "OH", "length_ang": 1.614, "bond_order": 0.78, "charge": -0.88, "hydrogen_bonds_accepted": 1}]}], "barrier": {"range_over_the_methods_kJ_per_mol": 8.9, "that_range_as_percent_of_ωB97M-V's_barrier": 9, "by_ωB97M-V_it_runs": "from the separate reactants to saddle 4", "its_parts_by_ωB97M-V_kJ_per_mol": {"energy_in_a_vacuum": 78.2, "the_continuum": -46.3, "zero_point_energy": 9.2, "thermal_enthalpy": -3.9, "minus_T_times_entropy": 64.6}, "the_same_rise_by_the_structures'_B3LYP-D4_kJ_per_mol": 111.5}, "rates": [{"celsius": 25, "barrier_by_ωB97M-V_kJ_per_mol": 101.9, "log10_of_the_rate_per_second_with_1_mol_per_L_of_etchant": {"ωB97M-V": -5.1, "PBE0-D3(BJ)": -6.6, "r²SCAN-D4": -5.1, "LC-ωPBE-D3(BJ)": -5.6, "ωB97M-V in C-PCM": -6.6}, "log10_of_the_dilute_rate_constant_from_the_separate_reactants_by_ωB97M-V_L_per_mol_s": -5.1}, {"celsius": 80, "barrier_by_ωB97M-V_kJ_per_mol": 113.5, "log10_of_the_rate_per_second_with_1_mol_per_L_of_etchant": {"ωB97M-V": -3.9, "PBE0-D3(BJ)": -5.2, "r²SCAN-D4": -3.9, "LC-ωPBE-D3(BJ)": -4.4, "ωB97M-V in C-PCM": -5.2}}, {"celsius": 160, "barrier_by_ωB97M-V_kJ_per_mol": 130.1, "log10_of_the_rate_per_second_with_1_mol_per_L_of_etchant": {"ωB97M-V": -2.7, "PBE0-D3(BJ)": -3.8, "r²SCAN-D4": -2.7, "LC-ωPBE-D3(BJ)": -3.1, "ωB97M-V in C-PCM": -3.8}}], "another_path": {"mechanism": "associative: the centre takes a new group, and the bond breaks afterwards", "points": ["the reactants' complex", "saddle 1", "intermediate 1", {"point": "saddle 5", "what": "Between the two ends of its descents, Si2–O16 breaks, H28 moves from O18 to O16 and H33 moves from O20 to O19.", "unstable_mode_per_cm": "528i", "that_mode_mostly_changes": ["O20–H33", "O19–H33"], "free_energy_at_25_C_kJ_per_mol": {"ωB97M-V": 110.6, "PBE0-D3(BJ)": 107.9, "r²SCAN-D4": 100.3, "LC-ωPBE-D3(BJ)": 108.6, "ωB97M-V in C-PCM": 113.7}, "energy_without_thermal_terms_by_ωB97M-V_kJ_per_mol": 50.2, "centre": "Si2", "centre's_charge": 1.94, "centre's_neighbours": [{"atoms": "Si2–O16", "group": "OH(Si), which leaves", "length_ang": 1.935, "bond_order": 0.39, "charge": -0.86, "hydrogen_bonds_accepted": 0}, {"atoms": "Si2–F1", "group": "F", "length_ang": 1.616, "bond_order": 0.64, "charge": -0.57, "hydrogen_bonds_accepted": 0, "angle_from_the_leaving_atom": 82}, {"atoms": "Si2–O3", "group": "O(Si)", "length_ang": 1.653, "bond_order": 0.67, "charge": -1.02, "hydrogen_bonds_accepted": 0, "angle_from_the_leaving_atom": 88}, {"atoms": "Si2–O12", "group": "O(Si)", "length_ang": 1.635, "bond_order": 0.7, "charge": -1.01, "hydrogen_bonds_accepted": 0, "angle_from_the_leaving_atom": 94}, {"atoms": "Si2–O20", "group": "OH", "length_ang": 1.778, "bond_order": 0.53, "charge": -0.77, "hydrogen_bonds_accepted": 1, "angle_from_the_leaving_atom": 168}], "other_changing_bonds": [{"atoms": "O16–H28", "length_ang": 1.085, "bond_order": 0.55}, {"atoms": "O18–H28", "length_ang": 1.393, "bond_order": 0.27}, {"atoms": "O19–H33", "length_ang": 1.193, "bond_order": 0.43}, {"atoms": "O20–H33", "length_ang": 1.226, "bond_order": 0.4}]}, "the products' complex"], "barrier_at_25_C_kJ_per_mol": {"ωB97M-V": 110.6, "PBE0-D3(BJ)": 107.9, "r²SCAN-D4": 100.3, "LC-ωPBE-D3(BJ)": 108.6, "ωB97M-V in C-PCM": 113.7}}, "net_reaction": {"about": "That bond's reaction with the neutral reagent, between separate molecules in the continuum with no explicit water, each at 1 mol/L but for water, which is pure. Against eight measured equilibria, ωB97M-V's net reactions are 28 kJ/mol (109%) too favourable for the four in which HF replaces a borate's OH, and 6 (47%) off on average for the rest.", "smiles": "F[Si]12O[SiH]3O[SiH]4O[SiH](O3)O[SiH](O[SiH](O4)O1)O2 + O >> O[SiH]1O[SiH]2O[SiH](O1)O[SiH]1O[SiH](O2)O[Si](O)(F)O1", "free_energy_at_25_C_kJ_per_mol": {"ωB97M-V": 9.4, "PBE0-D3(BJ)": 5.7, "r²SCAN-D4": 3.6, "LC-ωPBE-D3(BJ)": 12.7, "CCSD(T)": 9.4, "ωB97M-V in C-PCM": 10.0}, "energy_without_thermal_terms_by_ωB97M-V_kJ_per_mol": -18.9}, "other_saddles_or_held_points": {"about": "These are the structures' own B3LYP-D4 energies, with no thermal terms, above the reactants' complex. None is on the paths above.", "list": [{"between": ["the products' complex", "an adduct"], "is_a_saddle": true, "energy_kJ_per_mol": 68.4, "changing_bonds_ang": ["Si–O 1.89", "O–H 1.20", "O–H 1.22"]}, {"between": ["an adduct", "an adduct"], "is_a_saddle": true, "energy_kJ_per_mol": 71.4, "changing_bonds_ang": ["O–H 1.20", "O–H 1.23"]}, {"between": ["intermediate 1", "an adduct"], "is_a_saddle": true, "energy_kJ_per_mol": 74.6, "changing_bonds_ang": ["O–H 1.04", "O–H 1.49"]}, {"between": ["the products' complex", "an adduct"], "is_a_saddle": true, "energy_kJ_per_mol": 76.9, "changing_bonds_ang": ["Si–O 2.22"]}, {"between": ["the reactants' complex", "intermediate 2"], "is_a_saddle": true, "energy_kJ_per_mol": 87.4, "changing_bonds_ang": ["Si–O 1.97", "Si–O 2.73", "O–H 1.07", "O–H 1.40"]}]}, "starts_in_the_search": 10754, "doubts": ["Some of these results are doubtful; see the notes after them."], "series": ["SiF with three bridges to a siloxane cage, in which what changes is the cage", "SiF–O at a corner of the prism Si₆O₉, on the edge between its two triangles, whose other corners bear H with each etchant"], "structures_ang": {"the separate cluster": ["F -3.534 -0.236 1.467", "Si -2.074 -0.134 0.859", "O -1.112 -1.133 1.688", "Si 0.473 -1.565 1.645", "O 0.804 -2.134 0.140", "Si 1.391 -1.396 -1.209", "O 2.193 -0.066 -0.668", "Si 2.043 0.819 0.710", "O 1.376 -0.203 1.815", "O 0.990 2.040 0.434", "Si -0.552 2.251 -0.058", "O -0.742 1.543 -1.529", "Si -1.203 0.032 -1.981", "O 0.125 -0.905 -2.122", "O -2.101 -0.536 -0.715", "O -1.536 1.396 0.958", "H 0.743 -2.547 2.686", "H 2.254 -2.279 -1.983", "H 3.322 1.352 1.161", "H -0.896 3.666 -0.075", "H -1.964 0.034 -3.223"], "the reactants' complex": ["F 2.862 -0.128 1.102", "Si 1.363 -0.614 0.959", "O 1.114 -1.966 1.814", "Si -0.209 -2.493 2.656", "O -1.113 -3.403 1.648", "Si -1.834 -3.276 0.186", "O -2.885 -2.012 0.228", "Si -2.719 -0.423 -0.140", "O -2.268 0.388 1.204", "Si -1.093 0.367 2.334", "O -1.037 -1.121 3.021", "O 0.364 0.531 1.550", "O -1.458 -0.348 -1.214", "Si -0.210 -1.390 -1.502", "O -0.691 -2.840 -0.917", "O 1.075 -0.867 -0.615", "O 1.671 3.095 1.061", "O 3.104 0.771 -2.108", "O -0.838 2.327 -2.106", "O 1.610 2.780 -1.490", "H 0.168 -3.249 3.841", "H -2.489 -4.528 -0.168", "H -3.934 0.152 -0.699", "H -1.287 1.431 3.308", "H 0.158 -1.432 -2.909", "H 1.227 3.910 1.345", "H -1.107 1.414 -1.886", "H 3.246 0.686 -3.064", "H 2.623 -0.034 -1.846", "H 2.197 1.981 -1.741", "H -1.029 2.433 -3.051", "H 1.137 2.366 1.428", "H 1.642 2.914 -0.475", "H 0.641 2.576 -1.755"], "saddle 1": ["F -1.546 2.918 1.156", "Si -1.057 1.688 0.267", "O 0.404 1.776 -0.461", "Si 0.935 1.418 -1.972", "O 1.304 -0.178 -2.012", "Si 0.584 -1.626 -1.801", "O -0.716 -1.735 -2.791", "Si -2.304 -1.348 -2.588", "O -2.534 0.198 -3.056", "Si -1.947 1.675 -2.651", "O -0.331 1.690 -2.980", "O -2.076 1.876 -1.039", "O -2.552 -1.452 -0.964", "Si -1.546 -1.311 0.319", "O -0.026 -1.674 -0.255", "O -1.499 0.228 0.843", "O 3.032 0.662 1.347", "O 0.253 -0.771 3.725", "O 0.408 1.597 2.116", "O 1.799 -1.529 1.820", "H 2.106 2.208 -2.331", "H 1.540 -2.704 -2.018", "H -3.181 -2.242 -3.331", "H -2.657 2.700 -3.408", "H -1.921 -2.202 1.409", "H 2.349 -0.685 1.605", "H 3.756 0.845 1.968", "H 3.426 0.730 0.461", "H -0.556 -1.301 3.814", "H 1.307 1.395 1.789", "H 1.208 -1.291 2.627", "H 0.204 0.859 2.725", "H 0.647 -0.744 4.612", "H 1.185 -1.672 1.054"], "intermediate 1": ["F 3.234 0.313 0.174", "Si 1.673 -0.040 0.425", "O 1.102 -1.542 0.822", "Si 0.222 -2.197 2.033", "O -1.369 -2.043 1.658", "Si -2.430 -0.851 1.321", "O -2.481 0.204 2.576", "Si -1.640 1.587 2.881", "O -0.279 1.209 3.695", "Si 1.042 0.259 3.448", "O 0.527 -1.310 3.380", "O 1.696 0.593 2.008", "O -1.236 2.173 1.398", "Si -0.977 1.424 -0.039", "O -1.841 0.006 0.034", "O 0.583 1.027 -0.215", "O 2.038 1.104 -3.285", "O -0.355 0.400 -3.876", "O -0.723 -1.453 -2.177", "O 1.834 -0.827 -1.369", "H 0.538 -3.607 2.230", "H -3.743 -1.415 1.030", "H -2.437 2.543 3.640", "H 1.964 0.455 4.564", "H -1.420 2.254 -1.153", "H 2.049 -0.159 -2.068", "H 2.675 1.061 -4.018", "H 0.593 0.742 -3.672", "H 2.121 1.998 -2.911", "H -0.983 1.131 -3.720", "H -0.568 -0.363 -3.208", "H -1.087 -2.294 -2.498", "H 0.981 -1.233 -1.658", "H -1.304 -1.148 -1.450"], "saddle 2": ["F -0.568 -0.676 2.699", "Si -0.260 0.359 1.489", "O 0.683 -0.822 0.658", "Si 1.933 -0.805 -0.401", "O 1.324 -1.083 -1.900", "Si 0.147 -0.453 -2.839", "O 0.470 1.133 -3.111", "Si 0.044 2.493 -2.286", "O 1.206 2.829 -1.188", "Si 1.876 2.101 0.119", "O 2.585 0.699 -0.367", "O 0.675 1.670 1.129", "O -1.342 2.096 -1.497", "Si -1.986 0.661 -1.019", "O -1.271 -0.484 -1.985", "O -1.602 0.374 0.527", "O -0.509 -3.174 0.801", "O -1.996 -3.111 -1.167", "O -1.069 1.619 2.766", "O 2.110 0.276 3.204", "H 2.928 -1.828 -0.096", "H 0.034 -1.208 -4.081", "H -0.143 3.629 -3.180", "H 2.839 3.002 0.741", "H -3.434 0.637 -1.192", "H -0.013 -2.294 0.796", "H -1.172 -3.176 -0.054", "H -2.934 -3.163 -0.922", "H -1.867 -2.219 -1.555", "H 0.147 -3.888 0.698", "H -1.894 1.361 3.211", "H -1.175 2.535 2.455", "H 1.984 -0.263 3.999", "H 2.245 1.173 3.545"], "intermediate 2": ["F -2.372 -1.516 0.105", "Si -0.748 -1.398 0.471", "O 0.841 -1.753 0.942", "Si 2.351 -1.602 0.389", "O 3.115 -0.399 1.206", "Si 2.782 1.152 1.594", "O 2.668 2.031 0.205", "Si 1.379 2.375 -0.751", "O 1.239 1.223 -1.899", "Si 0.972 -0.398 -1.939", "O 2.220 -1.154 -1.192", "O -0.388 -0.708 -1.085", "O 0.052 2.300 0.230", "Si -0.211 1.453 1.643", "O 1.293 1.228 2.280", "O -0.930 0.060 1.321", "O -2.364 2.744 -1.147", "O -2.525 0.442 -2.035", "O -0.685 -3.197 -0.394", "O -1.247 -2.406 2.054", "H 3.142 -2.823 0.516", "H 3.817 1.680 2.475", "H 1.503 3.687 -1.375", "H 0.858 -0.817 -3.333", "H -1.025 2.265 2.545", "H -3.302 0.001 -1.644", "H -2.268 3.407 -1.851", "H -2.486 1.454 -1.669", "H -1.704 -0.040 -1.679", "H -0.187 -3.882 0.084", "H -1.547 -3.584 -0.624", "H -1.514 2.749 -0.653", "H -2.125 -2.211 2.427", "H -0.604 -2.364 2.784"], "saddle 3": ["F -1.251 1.395 1.940", "Si -0.611 0.242 0.919", "O 0.996 0.576 1.337", "Si 2.413 -0.198 1.259", "O 3.411 0.642 0.252", "Si 3.218 1.296 -1.229", "O 3.020 0.091 -2.334", "Si 1.663 -0.655 -2.889", "O 1.347 -1.954 -1.953", "Si 0.879 -2.121 -0.384", "O 2.134 -1.678 0.586", "O -0.329 -1.080 -0.104", "O 0.447 0.437 -2.692", "Si 0.288 1.760 -1.738", "O 1.806 2.142 -1.250", "O -0.683 1.443 -0.440", "O -2.083 -3.159 1.917", "O -2.478 3.060 -0.267", "O -0.804 -0.970 2.336", "O -2.496 -0.136 0.535", "H 3.082 -0.343 2.551", "H 4.360 2.141 -1.562", "H 1.808 -1.060 -4.282", "H 0.521 -3.519 -0.155", "H -0.328 2.868 -2.464", "H -1.602 -3.931 2.257", "H -2.949 -3.189 2.354", "H -1.622 2.264 -0.324", "H -2.617 3.337 0.658", "H -3.318 2.670 -0.572", "H -1.331 -1.833 2.192", "H -1.067 -0.590 3.190", "H -2.680 -0.519 -0.340", "H -3.146 0.570 0.695"], "intermediate 3": ["F -2.024 1.324 -0.516", "Si -1.146 0.173 0.299", "O -1.186 -0.900 -1.013", "Si -0.932 -2.478 -1.272", "O 0.381 -2.648 -2.251", "Si 1.895 -2.047 -2.257", "O 2.708 -2.594 -0.934", "Si 2.853 -1.989 0.588", "O 1.667 -2.601 1.524", "Si 0.031 -2.412 1.515", "O -0.578 -3.166 0.184", "O -0.273 -0.831 1.343", "O 2.607 -0.362 0.433", "Si 1.943 0.546 -0.744", "O 1.805 -0.411 -2.058", "O 0.411 1.059 -0.274", "O -1.479 3.820 1.426", "O 0.027 3.500 -0.886", "O -1.269 1.320 1.733", "O -2.800 -0.587 0.937", "H -2.065 -3.155 -1.899", "H 2.581 -2.402 -3.493", "H 4.161 -2.281 1.162", "H -0.513 -2.999 2.738", "H 2.698 1.763 -1.020", "H -1.009 3.927 0.568", "H -2.389 4.117 1.266", "H 0.232 2.053 -0.528", "H 0.849 4.013 -0.967", "H -0.429 3.600 -1.739", "H -0.662 1.139 2.469", "H -1.399 2.345 1.621", "H -3.528 -0.636 0.290", "H -3.169 -0.200 1.751"], "saddle 4": ["F 0.275 -2.911 -0.156", "Si -0.028 -1.319 0.074", "O -0.091 -0.809 -1.526", "Si 1.002 -0.541 -2.699", "O 0.797 0.980 -3.277", "Si 0.756 2.484 -2.644", "O 2.182 2.785 -1.879", "Si 2.642 2.574 -0.314", "O 3.328 1.103 -0.151", "Si 2.866 -0.451 -0.400", "O 2.486 -0.639 -1.991", "O 1.502 -0.735 0.439", "O 1.252 2.604 0.563", "Si -0.325 2.396 0.165", "O -0.393 2.531 -1.469", "O -0.777 0.880 0.614", "O -1.867 -3.125 2.894", "O -3.094 -0.034 1.663", "O -0.343 -1.457 1.832", "O -1.851 -1.542 -0.014", "H 0.893 -1.480 -3.812", "H 0.496 3.460 -3.696", "H 3.576 3.610 0.114", "H 3.967 -1.331 -0.019", "H -1.186 3.383 0.815", "H -2.640 -3.299 2.330", "H -1.437 -3.989 3.010", "H -1.621 0.774 1.116", "H -3.171 -0.340 2.582", "H -3.959 0.337 1.424", "H 0.407 -1.260 2.417", "H -0.980 -2.177 2.265", "H -2.454 -1.051 0.642", "H -2.209 -1.411 -0.910"], "the products' complex": ["F 1.755 -3.298 1.562", "Si 0.861 -2.038 1.174", "O -0.509 -2.041 2.051", "Si -1.123 -1.030 3.205", "O -2.395 -0.231 2.578", "Si -2.827 1.024 1.630", "O -1.710 2.221 1.792", "Si -0.318 2.530 0.982", "O 0.940 1.871 1.784", "Si 1.371 0.545 2.629", "O 0.086 0.039 3.520", "O 1.676 -0.686 1.573", "O -0.460 1.746 -0.468", "Si -1.688 0.873 -1.163", "O -2.745 0.569 0.053", "O -1.119 -0.565 -1.681", "O 2.153 -1.167 -2.367", "O 2.207 1.198 -1.513", "O 0.135 -0.967 -4.029", "O 0.587 -2.164 -0.412", "H -1.526 -1.766 4.396", "H -4.164 1.480 1.990", "H -0.097 3.960 0.806", "H 2.533 0.836 3.458", "H -2.301 1.635 -2.251", "H -0.135 -1.617 -0.833", "H 1.733 -1.686 -1.629", "H 2.794 1.303 -0.747", "H 1.454 -1.138 -3.098", "H 1.308 1.397 -1.182", "H 2.220 -0.182 -2.004", "H 0.180 -0.232 -4.663", "H -0.751 -0.670 -2.600", "H -0.126 -1.748 -4.545"], "saddle 5": ["F -2.263 -1.285 0.662", "Si -0.923 -0.405 0.860", "O -0.290 0.814 -0.060", "Si 0.926 1.841 0.339", "O 2.169 1.592 -0.696", "Si 3.051 0.313 -1.201", "O 3.829 -0.347 0.090", "Si 3.397 -1.529 1.147", "O 2.719 -0.843 2.466", "Si 1.337 0.000 2.708", "O 1.408 1.400 1.850", "O 0.110 -0.870 2.039", "O 2.227 -2.400 0.378", "Si 1.308 -2.108 -0.938", "O 2.013 -0.854 -1.724", "O -0.216 -1.652 -0.439", "O -2.887 1.033 -1.986", "O -1.833 -1.533 -2.307", "O -3.142 2.262 0.389", "O -1.843 0.791 1.801", "H 0.525 3.243 0.294", "H 3.983 0.723 -2.244", "H 4.533 -2.356 1.534", "H 1.150 0.250 4.132", "H 1.166 -3.271 -1.807", "H -2.250 1.564 -2.494", "H -3.717 1.101 -2.489", "H -0.938 -1.667 -1.249", "H -2.273 -0.648 -2.252", "H -2.546 -2.190 -2.252", "H -3.088 1.867 -0.533", "H -2.733 3.143 0.343", "H -2.506 1.568 1.121", "H -2.403 0.451 2.518"]}, "notes_on_the_results": {"doubts": ["For saddle 4: a further imaginary mode of 134i cm⁻¹ remained, though it was pushed along that mode and relaxed again."]}, "run_times": ["search by a learned potential (OrbMol-v2) plus a model of solvation (34 atoms): 1,001 s on 32 vCPUs (AMD EPYC).", "convergence of saddles, with the descents to their ends, by B3LYP-D4 in C-PCM water, in PySCF, 11 runs (34 atoms): 913 to 11,158 s each on 16 vCPUs (AMD EPYC, Intel Xeon).", "relaxation of the lowest candidates by B3LYP-D4 in C-PCM water, in PySCF, 8 runs (21 to 34 atoms): 70 to 1,411 s each on 16 vCPUs (AMD EPYC, Intel Xeon).", "vibrations by B3LYP-D4 in C-PCM water, in PySCF, 22 runs (21 to 34 atoms): 636 to 2,199 s each on 32 vCPUs (AMD EPYC, Intel Xeon).", "def2-TZVPD single points in PySCF, in four functionals in SMD water, and in ωB97M-V also in C-PCM and a vacuum, 13 runs (34 atoms): 868 to 1,461 s each on 16 vCPUs (AMD EPYC, Intel Xeon).", "search by a learned potential (OrbMol-v2) plus a model of solvation, 3 runs (13 to 24 atoms): 199 to 310 s each on 16 vCPUs (AMD EPYC, Intel Xeon).", "relaxation of the lowest candidates by B3LYP-D4 in C-PCM water, in PySCF, 2 runs (3 to 13 atoms): 17 to 107 s each on 4 vCPUs (AMD EPYC).", "vibrations by B3LYP-D4 in C-PCM water, in PySCF, 2 runs (3 to 13 atoms): 7 to 149 s each on 4 vCPUs (AMD EPYC, Intel Xeon).", "search by a learned potential (OrbMol-v2) plus a model of solvation (3 atoms): 10 s on 4 vCPUs (AMD EPYC).", "def2-TZVPD single points in PySCF, in four functionals in SMD water, and in ωB97M-V also in C-PCM and a vacuum, 2 runs (21 to 24 atoms): 558 to 783 s each on 8 vCPUs (AMD EPYC).", "def2-TZVPD single points in PySCF, in four functionals in SMD water, and in ωB97M-V also in C-PCM and a vacuum, 2 runs (3 to 13 atoms): 18 to 98 s each on 4 vCPUs (AMD EPYC)."]}